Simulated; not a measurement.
{"material": "amorphous Al₀.₆Zr₀.₄O₁.₇ on Ge", "family": "amorphous insulators on silicon, germanium and other cubic channels", "design": {"channel": "Ge", "host": "Al", "guest": "Zr", "share": 0.4, "nitrogen": 0}, "what": "one cell of amorphous Al₀.₆Zr₀.₄O₁.₇", "formula": "Al24Zr16O68", "method": "Quenched from the melt with the learned potential PET-MAD, which also gave the vibrations, and relaxed with its cell in r²SCAN (our DFT code). The gap with vibrations is from one snapshot, so its difference from the gap at rest is noisy. A gap is at Γ. It passes over one filled level for every 20 anions, and up to as many empty ones that are spread over fewer than ten atoms. The optical permittivity is from r²SCAN in VASP.", "check_against_measurements": {"summary": "This method failed its check, against internal photoemission from one group on 12 channels and photoemission from seven groups on silicon. Between channels, a change in the insulator's conduction edge over the channel's valence edge was 0.68 eV off (root mean square), where 0.5 was allowed and predicting no change gives 0.70. A change of insulator was 0.69 eV off for electrons, against 0.64, and 0.87 for holes, against 0.92. Without silica, both were about twice as far off as predicting no change. Against internal photoemission, the conduction edges of insulators other than silica lay 0.5 eV too low on silicon, on average, and 0.5 eV too high on germanium. Barriers for holes were 0.7 eV too high on average, and Al₂O₃'s and HfO₂'s on silicon 0.9 to 2.3 eV too high. Nine of the alloy channels weren't compared, SiGe among them. The channel's gap, which the barrier for electrons subtracts, is unchecked, as are the density, the permittivity and the bonds.", "properties": {}}, "caveats": ["By our own rule, a cell is partly crystallised if its cations' strongest Bragg peak is over half a perfect crystal's. Glassy ones have 0.15 to 0.4 of it, and some lie between.", "The hybrid's gaps of these glasses can miss those of real films by about 2 eV either way. Silica's is 9.9 eV against a measured 8.9 (Afanas'ev and Stesmans, 2000)."], "quench_ps": 14.7, "partly_crystallised": false, "density_g_cm3": 3.747, "optical_permittivity_zz": 3.236, "gap_ev": {"r2scan": 4.556, "hse06": 5.736, "dielectric_dependent_pbe0": 6.903, "dielectric_dependent_pbe0_with_vibrations": 6.74}, "cations": {"Al": {"anions_around": 4.208, "median_bond_angstrom": 1.772}, "Zr": {"anions_around": 6.312, "median_bond_angstrom": 2.129}}, "largest_force_left_ev_angstrom": 0.035, "structure_from_learned_potential": {"lattice_angstrom": [[11.248, 0.0, 0.0], [0.0, 11.248, 0.0], [0.0, 0.0, 11.248]], "sites_fractional": [["O", 0.584, 0.688, 0.3727], ["O", 0.3092, 0.6947, 0.3853], ["O", 0.0523, 0.2415, 0.1714], ["O", 0.6404, 0.5507, 0.5847], ["O", 0.3751, 0.5218, 0.5339], ["O", 0.6732, 0.9647, 0.1519], ["Zr", 0.219, 0.8052, 0.2921], ["Zr", 0.6299, 0.8457, 0.9798], ["Al", 0.7002, 0.9014, 0.5214], ["O", 0.6841, 0.2263, 0.9333], ["Al", 0.6376, 0.1063, 0.2084], ["O", 0.404, 0.8952, 0.3245], ["O", 0.3145, 0.8318, 0.7737], ["Zr", 0.6877, 0.6542, 0.7376], ["Zr", 0.3263, 0.7963, 0.9516], ["O", 0.7658, 0.6014, 0.1818], ["Al", 0.5059, 0.5494, 0.9295], ["Zr", 0.1821, 0.0365, 0.7657], ["O", 0.7466, 0.4828, 0.3911], ["O", 0.9624, 0.8686, 0.5954], ["Al", 0.3088, 0.5278, 0.0823], ["Al", 0.2211, 0.5401, 0.5633], ["Al", 0.8017, 0.0824, 0.4173], ["O", 0.4068, 0.6122, 0.1698], ["O", 0.9386, 0.0618, 0.3366], ["O", 0.9885, 0.3495, 0.7025], ["Al", 0.4517, 0.1708, 0.7824], ["O", 0.1809, 0.2018, 0.763], ["O", 0.8486, 0.822, 0.0886], ["O", 0.75, 0.9147, 0.3753], ["Al", 0.8782, 0.4611, 0.7007], ["O", 0.561, 0.9748, 0.5456], ["O", 0.2121, 0.4479, 0.6843], ["O", 0.9841, 0.5772, 0.0233], ["Zr", 0.5661, 0.5683, 0.2083], ["O", 0.3014, 0.0743, 0.1513], ["Al", 0.0923, 0.6857, 0.0477], ["O", 0.0686, 0.8143, 0.3992], ["O", 0.473, 0.7015, 0.9466], ["Al", 0.1175, 0.5396, 0.2868], ["O", 0.6515, 0.1211, 0.3669], ["O", 0.758, 0.9675, 0.9042], ["O", 0.2354, 0.6384, 0.9925], ["Zr", 0.8094, 0.5546, 0.9986], ["Al", 0.7365, 0.3553, 0.4812], ["Al", 0.8539, 0.5474, 0.2981], ["Al", 0.3406, 0.0389, 0.3018], ["O", 0.3949, 0.1447, 0.4], ["O", 0.5198, 0.3982, 0.2099], ["O", 0.866, 0.3772, 0.0289], ["Zr", 0.9962, 0.7051, 0.5295], ["O", 0.1657, 0.6861, 0.612], ["Al", 0.444, 0.7694, 0.4138], ["Zr", 0.0473, 0.3884, 0.0795], ["O", 0.4634, 0.2689, 0.6639], ["O", 0.4671, 0.9362, 0.9714], ["O", 0.5805, 0.078, 0.7627], ["O", 0.192, 0.9412, 0.5985], ["O", 0.6059, 0.7492, 0.1325], ["O", 0.5056, 0.142, 0.1346], ["O", 0.7833, 0.3616, 0.6302], ["O", 0.7285, 0.6999, 0.9159], ["Al", 0.2636, 0.8031, 0.6272], ["Al", 0.4056, 0.0752, 0.0272], ["O", 0.8825, 0.1096, 0.063], ["O", 0.5987, 0.8148, 0.7821], ["O", 0.1187, 0.375, 0.925], ["O", 0.5408, 0.5395, 0.7786], ["O", 0.2497, 0.0071, 0.9386], ["Zr", 0.4823, 0.918, 0.7013], ["O", 0.5824, 0.3306, 0.487], ["Al", 0.1341, 0.3506, 0.7717], ["Zr", 0.0656, 0.9835, 0.4675], ["O", 0.1143, 0.5492, 0.4428], ["O", 0.2619, 0.8466, 0.117], ["Zr", 0.7442, 0.8106, 0.2286], ["O", 0.6238, 0.4952, 0.0241], ["O", 0.71, 0.7581, 0.5771], ["O", 0.8503, 0.6793, 0.3905], ["O", 0.1951, 0.9932, 0.3438], ["Zr", 0.5252, 0.159, 0.5026], ["O", 0.797, 0.5177, 0.8195], ["O", 0.9792, 0.4758, 0.2533], ["Al", 0.7077, 0.6337, 0.469], ["O", 0.4116, 0.8004, 0.5687], ["Zr", 0.4972, 0.4441, 0.6191], ["O", 0.3653, 0.0556, 0.7209], ["O", 0.1146, 0.6793, 0.2072], ["O", 0.0508, 0.9878, 0.1261], ["O", 0.0071, 0.109, 0.5935], ["O", 0.7942, 0.015, 0.5664], ["Al", 0.7152, 0.1066, 0.8353], ["Al", 0.9133, 0.0073, 0.679], ["Zr", 0.5416, 0.3095, 0.061], ["Al", 0.8963, 0.236, 0.6283], ["O", 0.703, 0.2436, 0.1629], ["Al", 0.1949, 0.9837, 0.082], ["O", 0.8336, 0.2304, 0.4715], ["O", 0.4297, 0.2008, 0.9328], ["O", 0.0693, 0.8168, 0.9697], ["O", 0.4056, 0.444, 0.9889], ["O", 0.0036, 0.9836, 0.8109], ["Zr", 0.9335, 0.9385, 0.9821], ["Al", 0.9802, 0.1105, 0.1912], ["O", 0.8371, 0.1398, 0.744], ["Al", 0.7976, 0.2387, 0.0411], ["O", 0.1985, 0.4626, 0.1725], ["O", 0.8902, 0.5988, 0.6274]]}, "structure_after_r2scan": {"lattice_angstrom": [[11.402, 0.421, 0.032], [0.421, 11.228, -0.058], [0.032, -0.058, 11.076]], "sites_fractional": [["O", 0.5901, 0.6883, 0.3745], ["O", 0.3118, 0.7317, 0.4343], ["O", 0.0538, 0.2283, 0.1691], ["O", 0.6397, 0.5606, 0.586], ["O", 0.3742, 0.5233, 0.5517], ["O", 0.6763, 0.97, 0.1477], ["Zr", 0.2344, 0.7872, 0.2832], ["Zr", 0.6286, 0.8653, 0.9848], ["Al", 0.6984, 0.9041, 0.5256], ["O", 0.6823, 0.2325, 0.9369], ["Al", 0.6435, 0.1127, 0.2106], ["O", 0.418, 0.891, 0.319], ["O", 0.3085, 0.8358, 0.7583], ["Zr", 0.6723, 0.6622, 0.7429], ["Zr", 0.2826, 0.786, 0.936], ["O", 0.7612, 0.5989, 0.18], ["Al", 0.4983, 0.5587, 0.9326], ["Zr", 0.1778, 0.023, 0.7547], ["O", 0.758, 0.4818, 0.3965], ["O", 0.9688, 0.8663, 0.5869], ["Al", 0.305, 0.5331, 0.0982], ["Al", 0.221, 0.5338, 0.5717], ["Al", 0.8017, 0.0757, 0.419], ["O", 0.3784, 0.6283, 0.2024], ["O", 0.9359, 0.0521, 0.3321], ["O", 0.9788, 0.3426, 0.6959], ["Al", 0.4478, 0.1798, 0.7869], ["O", 0.1599, 0.1881, 0.7597], ["O", 0.8634, 0.8184, 0.0953], ["O", 0.7497, 0.9122, 0.3766], ["Al", 0.8735, 0.4632, 0.6826], ["O", 0.558, 0.9826, 0.5499], ["O", 0.1937, 0.4354, 0.6803], ["O", 0.9765, 0.5695, 0.027], ["Zr", 0.5572, 0.5923, 0.2063], ["O", 0.3102, 0.0761, 0.1474], ["Al", 0.0809, 0.6718, 0.0472], ["O", 0.0788, 0.8057, 0.3895], ["O", 0.4425, 0.7046, 0.9524], ["Al", 0.1184, 0.5295, 0.2846], ["O", 0.6524, 0.1223, 0.3701], ["O", 0.7625, 0.9679, 0.9046], ["O", 0.2247, 0.6231, 0.9917], ["Zr", 0.8047, 0.553, 0.9947], ["Al", 0.7348, 0.352, 0.4764], ["Al", 0.8533, 0.543, 0.2953], ["Al", 0.3417, 0.0317, 0.3027], ["O", 0.3902, 0.1403, 0.4008], ["O", 0.5302, 0.4223, 0.2172], ["O", 0.8668, 0.3733, 0.0293], ["Zr", 0.0071, 0.7014, 0.5225], ["O", 0.1683, 0.6851, 0.6178], ["Al", 0.4588, 0.7805, 0.4242], ["Zr", 0.0482, 0.3784, 0.0797], ["O", 0.4648, 0.2753, 0.6647], ["O", 0.4759, 0.9634, 0.9648], ["O", 0.5786, 0.0835, 0.7674], ["O", 0.204, 0.9357, 0.5792], ["O", 0.6039, 0.7616, 0.1359], ["O", 0.5091, 0.1631, 0.1477], ["O", 0.7738, 0.3632, 0.6301], ["O", 0.717, 0.702, 0.9254], ["Al", 0.2806, 0.7884, 0.5976], ["Al", 0.4227, 0.0949, 0.0389], ["O", 0.8833, 0.1067, 0.0603], ["O", 0.5956, 0.8253, 0.7929], ["O", 0.1122, 0.3652, 0.9215], ["O", 0.5401, 0.5425, 0.7827], ["O", 0.2251, 0.9832, 0.9298], ["Zr", 0.4739, 0.9271, 0.7108], ["O", 0.5838, 0.333, 0.4829], ["Al", 0.1205, 0.3397, 0.7656], ["Zr", 0.0708, 0.9743, 0.4587], ["O", 0.1306, 0.5496, 0.4387], ["O", 0.2685, 0.845, 0.1124], ["Zr", 0.751, 0.8051, 0.2294], ["O", 0.6219, 0.504, 0.0217], ["O", 0.7158, 0.7607, 0.5835], ["O", 0.8485, 0.6823, 0.3779], ["O", 0.1987, 0.9805, 0.3266], ["Zr", 0.5205, 0.1631, 0.5013], ["O", 0.8042, 0.5345, 0.8066], ["O", 0.9842, 0.4712, 0.2557], ["Al", 0.7217, 0.6333, 0.4753], ["O", 0.443, 0.799, 0.5827], ["Zr", 0.5096, 0.4465, 0.621], ["O", 0.3595, 0.0699, 0.7299], ["O", 0.121, 0.6692, 0.2053], ["O", 0.0574, 0.9807, 0.1188], ["O", 0.0025, 0.0983, 0.5901], ["O", 0.7899, 0.0126, 0.5697], ["Al", 0.7127, 0.1084, 0.8354], ["Al", 0.9127, 0.002, 0.6761], ["Zr", 0.546, 0.3237, 0.0668], ["Al", 0.8907, 0.2312, 0.629], ["O", 0.7074, 0.2465, 0.1682], ["Al", 0.2035, 0.9898, 0.0853], ["O", 0.8325, 0.2231, 0.4707], ["O", 0.429, 0.2175, 0.9399], ["O", 0.0747, 0.7987, 0.9595], ["O", 0.4112, 0.4555, 0.0039], ["O", 0.0026, 0.9718, 0.8066], ["Zr", 0.9393, 0.9335, 0.9793], ["Al", 0.9798, 0.1032, 0.1885], ["O", 0.8338, 0.1393, 0.7457], ["Al", 0.7985, 0.2406, 0.0415], ["O", 0.2024, 0.4475, 0.1717], ["O", 0.8991, 0.585, 0.5919]]}, "run_times": ["r²SCAN and HSE06 on the channel's crystal in our DFT code (8 atoms): 44 s on 16 vCPUs (Intel Xeon).", "melt, quench and vibrations of the glass with PET-MAD, 6 runs (108 atoms): 985 to 3,198 s each on 4 vCPUs (AMD EPYC, Intel Xeon).", "r²SCAN relaxation of the glass in our DFT code, 6 runs (108 atoms): 69 to 282 s each on 16 vCPUs (AMD EPYC, Intel Xeon).", "levels of the glass in our DFT code, once with HSE06 and twice with dielectric-dependent PBE0, 6 runs (108 atoms): 236 to 320 s each on 16 vCPUs (AMD EPYC).", "melt and quench of the insulator on the channel with PET-MAD, 10 runs (239 atoms): 678 to 1,174 s each on 16 vCPUs (AMD EPYC, Intel Xeon).", "r²SCAN relaxation of the stack in our DFT code, 10 runs (239 atoms): 164 to 613 s each on 16 vCPUs (AMD EPYC, Intel Xeon)."]}